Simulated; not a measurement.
{"property": "core-level binding energies and their shifts (XPS)", "surface": "α-cristobalite SiO₂(101) with 4.9 single silanols per nm²", "species": "What this step leaves on the surface.", "step": "Oxidant's insertion, on α-cristobalite SiO₂(101) with 4.9 single silanols per nm²: first SiMe₃(NMe₂) binds at O–H and loses NMe₂ as HNMe₂; and in this step O₃ enters the grafted atom's bond to Me", "equation": "O–SiMe₃* + O₃ → O–SiMe₂(OOOMe)*", "notation": "A star marks what is bound to the surface. The atoms before a grafted atom count the surface's hydrogens that its ligands have taken, and it may be bonded to more. Me is methyl and NMe₂ is dimethylamido.", "molecules": ["SiMe₃(NMe₂), (dimethylamino)trimethylsilane (DMATMS)", "O₃, ozone"], "structure_from": "r²SCAN+rVV10 in our DFT code relaxed it, after a search with a learned potential. In that functional the step's energy is -3.25 eV, where a negative one is downhill. That doesn't show that the step occurs, and the product may have lower forms.", "series": ["Core levels after a step on α-cristobalite SiO₂(101) with 4.9 single silanols per nm²: first a precursor of Si binds at O–H and loses NMe₂ as HNMe₂; and in this step O₃ enters the grafted atom's bond to Me, changing the rest of the precursor"], "slab": "The slab was cut from the bulk crystal, with two sheets of tetrahedra. Its lowest layers are held at the bulk's places, and their cut bonds are capped with H. Its top was annealed with the learned potential PET-MAD-S 1.6, and r²SCAN+rVV10 then chose among several forms. Here its cell has 67 O, 33 Si, 24 H and 3 C in all, on 1.63 nm², which makes 0.61 of the added species per nm².", "definition": "A binding energy is the energy that takes one electron out of that atom's core shell, with the other electrons relaxed and the nuclei held, as in the main line of an X-ray photoelectron spectrum (XPS). It counts from the clean face's vacuum level, with the substrate's own lines held where they are on the clean face, as spectra are aligned in practice. A measured spectrum counts from the sample's Fermi level, and so lies several eV lower, so it's the distances between the lines here, the substrate's included, that compare with one. A shift is this line less the other, so that a positive one is a higher binding energy. Its initial-state part is the change in the depth of the shell's Kohn–Sham level without a hole, and its final-state part is the rest, which is negative where the hole is better screened. Satellites, multiplets and vibrations are left out.", "method": "Plane-wave PAW DFT in VASP 6.6.1, in r²SCAN, HSE06 and PBEsol, all on that one structure, with a cutoff of 450 eV, real-space projectors, Gaussian smearing of 0.05 eV, the Γ point, and the Coulomb kernel cut off across the vacuum. The PAW files are O, Si_GW, H and C. Each energy is the difference of two self-consistent total energies, with and without the hole (ΔSCF). The hole is spherical and has no spin, and the rest of the core is frozen. The runs have no spin. The electron leaves the slab. Our own classical correction turns the thin slab, with a hole in every cell, into a thick solid with one hole. It treats the hole as a charge in a layered dielectric (after Komsa and Pasquarello, Phys. Rev. Lett. 110, 095505, 2013), whose permittivity is the slab's own answer to a field in r²SCAN. With a hole the bands' fillings are held, with few or no empty bands, so VASP's warnings of too few bands and of their order are expected. The energy is minimised until a step gains under 3 meV, or for at most 16 steps (twice, if those still gain over 30), in PBEsol from the ground state's orbitals, and then in each other functional from the last one's. That aims at the state which grows out of the ground state, though where the hole pulls an empty level down, electrons can drift into it. Charges are Bader's, from critic2, and count the hole's own. They're only a rough guide to a shift, since a hole makes its atom's basin swell, and the border between two atoms of one element moves easily. So a species' gain of Bader electrons overstates what the hole draws from the slab, most of all where its atom is bonded to the surface. A bond here is a distance within about 0.4 Å of the sum of two covalent radii. For H that is 0.3 Å, so a line's fragment may be named without an H that bridges to the surface.", "scale": "The calculation gives only differences, so each functional is made to match one measured line of each element, which no shift depends on: Si 2p3/2 at 107.1 eV in SiH4 gas (our estimate from the 107.3 eV that Ozaki et al., 2016 give for Si 2p, which we take for the doublet's centre); O 1s at 539.9 eV in H2O gas (as given by Ozaki et al., 2016); C 1s at 290.84 eV in CH4 gas (as given by Wang and Chong, 2025).", "known_errors": "Our lab check was on OH, water and small molecules on oxides, half of them on TiO₂. r²SCAN missed 14 measured shifts between two lines of one element in one sample by 0.30 eV on average, or 11% of their mean size (HSE06 by 0.31 eV and PBEsol by 0.29 eV), and by 1.1 at most, and had the right sign in 14 of the 14 of 0.2 eV or more. It missed 4 distances between lines of unlike elements by 0.34 eV on average, or 0.16% (HSE06 by 0.26 eV and PBEsol by 0.53 eV), and by 0.5 at most. That met our own marks. It had no case like this one, with such a species on this sort of substrate, so these values' errors may be larger. On the molecules by which we chose the PAW files, r²SCAN's shifts differed on average from those of all-electron PySCF, whose whole core relaxes, by 0.18 eV for Si (7%; 6 molecules; 0.11 eV in the final-state part alone), 0.03 eV for O (2%; 8 molecules; 0.05 eV in the final-state part alone) and 0.05 eV for C (1%; 10 molecules; 0.03 eV in the final-state part alone). In tests on a few insulators and semiconductors, a line moved by 0.03 eV on average and 0.16 at most with the holes twice as far apart, at the same coverage (21 holes, in PBEsol); by 0.03 eV on average and 0.10 at most with a thicker slab (9 holes, in PBEsol); by 0.01 eV on average and 0.08 at most with a finer k-mesh (15 holes, in PBEsol); by 0.03 eV on average and 0.13 at most with a cutoff of 600 eV and exact projectors (9 holes, in r²SCAN). Between our thin slabs of one compound, the distance of the substrate's own lines from each other varies by up to about 0.4 eV (0.7 in SrTiO₃). No shift of a surface species from a free molecule was checked against measurements, and such a one also has the error of the face's vacuum level. The lines are for this coverage, and include the field of the species in the other cells. In three PBEsol tests outside metals, a quarter of the coverage moved a line by 0.14 to 0.37 eV, or 14 to 27% of the species' change to the vacuum level. A line also depends on its structure: bonds 0.02 Å shorter moved one molecule's Hf 4f by 0.22 eV.", "substrate": {"about": "Its own lines are of a hole on one atom near the clean slab's middle, which is only 4 Å under its outermost atoms, moved by their initial-state shifts to the mean of that element's atoms there.", "binding_energy_eV": {"Si 2p3/2": {"r²SCAN": 108.64, "HSE06": 108.69, "PBEsol": 108.4}, "O 1s": {"r²SCAN": 537.97, "HSE06": 537.95, "PBEsol": 537.94}}, "electronic_permittivity_in_the_slab's_middle_in_r²SCAN": 2.2, "change_of_the_vacuum_level_from_the_clean_face's_in_r²SCAN_eV": -0.43}, "lines": [{"line": "Si 2p3/2", "atom": "Si1", "which_is": "Si in C3H9O3Si, bonded to O and 2 C, and to O of the surface", "atoms_like_it_with_itself": 1, "bond_lengths_ang": {"O": [1.71], "C": [1.84, 1.84], "surface O": [1.64]}, "height_over_the_clean_face's_outermost_heavy_atom_ang": 1.3, "binding_energy_eV": {"r²SCAN": 107.49, "HSE06": 107.56, "PBEsol": 107.37}, "shifts": [{"from": "the substrate's own line", "eV": {"r²SCAN": -1.15, "HSE06": -1.13, "PBEsol": -1.03}, "initial-state_part_in_r²SCAN_eV": -0.93, "final-state_part_in_r²SCAN_eV": -0.22}, {"from": "free SiMe3(NMe2)'s Si bonded to N and 3 C", "eV": {"r²SCAN": 1.64, "HSE06": 1.68, "PBEsol": 1.51}, "initial-state_part_in_r²SCAN_eV": 2.02, "final-state_part_in_r²SCAN_eV": -0.38}], "in_r²SCAN": {"bader_charge_without_and_with_the_hole_e": [2.98, 2.51], "species'_gain_of_bader_electrons_with_the_hole": 0.21, "correction_for_the_hole's_images_already_included_eV": 2.2}}, {"line": "O 1s", "atom": "O2", "which_is": "O in C3H9O3Si, bonded to O and C", "atoms_like_it_with_itself": 1, "bond_lengths_ang": {"O": [1.43], "C": [1.43]}, "hydrogen_bonds": ["accepted from O, 1.76 Å from the H"], "height_over_the_clean_face's_outermost_heavy_atom_ang": 1.3, "doubt": "Its energy was slow to settle, probably as electrons drifted into a level that the hole pulls down. So every functional's value may include some or all of that transfer, and a measured line may be split, or lie higher. ", "binding_energy_eV": {"r²SCAN": 540.16, "HSE06": 540.27, "PBEsol": 540.2}, "shifts": [{"from": "the substrate's own line", "eV": {"r²SCAN": 2.19, "HSE06": 2.32, "PBEsol": 2.26}, "initial-state_part_in_r²SCAN_eV": 2.57, "final-state_part_in_r²SCAN_eV": -0.38}, {"from": "free O3's O bonded to O", "eV": {"r²SCAN": -1.58, "HSE06": -1.48, "PBEsol": -1.57}, "initial-state_part_in_r²SCAN_eV": -0.01, "final-state_part_in_r²SCAN_eV": -1.57}], "in_r²SCAN": {"bader_charge_without_and_with_the_hole_e": [-0.58, -0.33], "species'_gain_of_bader_electrons_with_the_hole": 0.09, "correction_for_the_hole's_images_already_included_eV": 2.23}}, {"line": "C 1s", "atom": "C3", "which_is": "C in C3H9O3Si, bonded to 3 H and Si", "atoms_like_it_with_itself": 2, "bond_lengths_ang": {"H": [1.09, 1.09, 1.09], "Si": [1.84]}, "height_over_the_clean_face's_outermost_heavy_atom_ang": 1.4, "binding_energy_eV": {"r²SCAN": 289.86, "HSE06": 289.9, "PBEsol": 289.89}, "shifts": [{"from": "free SiMe3(NMe2)'s C bonded to 3 H and Si", "eV": {"r²SCAN": 0.19, "HSE06": 0.21, "PBEsol": 0.15}, "initial-state_part_in_r²SCAN_eV": 0.81, "final-state_part_in_r²SCAN_eV": -0.62}], "in_r²SCAN": {"bader_charge_without_and_with_the_hole_e": [-0.84, -1.43], "species'_gain_of_bader_electrons_with_the_hole": 0.08, "range_of_the_like_atoms'_initial-state_shifts_from_this_one_eV": [0.0, 0.15], "correction_for_the_hole's_images_already_included_eV": 2.21}}, {"line": "O 1s", "atom": "O4", "which_is": "O in C3H9O3Si, bonded to O and Si", "atoms_like_it_with_itself": 1, "bond_lengths_ang": {"O": [1.46], "Si": [1.71]}, "hydrogen_bonds": ["accepted from O, 1.93 Å from the H"], "height_over_the_clean_face's_outermost_heavy_atom_ang": 2.0, "doubt": "Its energy was slow to settle, probably as electrons drifted into a level that the hole pulls down. So every functional's value may include some or all of that transfer, and a measured line may be split, or lie higher. ", "binding_energy_eV": {"r²SCAN": 538.98, "HSE06": 539.13, "PBEsol": 538.97}, "shifts": [{"from": "the substrate's own line", "eV": {"r²SCAN": 1.01, "HSE06": 1.17, "PBEsol": 1.03}, "initial-state_part_in_r²SCAN_eV": 1.61, "final-state_part_in_r²SCAN_eV": -0.6}, {"from": "free O3's O bonded to O", "eV": {"r²SCAN": -2.77, "HSE06": -2.63, "PBEsol": -2.81}, "initial-state_part_in_r²SCAN_eV": -0.98, "final-state_part_in_r²SCAN_eV": -1.79}], "in_r²SCAN": {"bader_charge_without_and_with_the_hole_e": [-0.8, -0.46], "species'_gain_of_bader_electrons_with_the_hole": 0.11, "correction_for_the_hole's_images_already_included_eV": 2.23}}, {"line": "O 1s", "atom": "O5", "which_is": "O in C3H9O3Si, bonded to 2 O", "atoms_like_it_with_itself": 1, "bond_lengths_ang": {"O": [1.43, 1.46]}, "height_over_the_clean_face's_outermost_heavy_atom_ang": 2.3, "doubt": "Its energy was slow to settle, probably as electrons drifted into a level that the hole pulls down. So every functional's value may include some or all of that transfer, and a measured line may be split, or lie higher. ", "binding_energy_eV": {"r²SCAN": 541.0, "HSE06": 541.17, "PBEsol": 540.98}, "shifts": [{"from": "the substrate's own line", "eV": {"r²SCAN": 3.02, "HSE06": 3.22, "PBEsol": 3.04}, "initial-state_part_in_r²SCAN_eV": 3.6, "final-state_part_in_r²SCAN_eV": -0.58}, {"from": "free O3's O bonded to 2 O", "eV": {"r²SCAN": -6.3, "HSE06": -6.35, "PBEsol": -6.27}, "initial-state_part_in_r²SCAN_eV": -3.99, "final-state_part_in_r²SCAN_eV": -2.31}], "in_r²SCAN": {"bader_charge_without_and_with_the_hole_e": [-0.06, 0.01], "species'_gain_of_bader_electrons_with_the_hole": 0.09, "correction_for_the_hole's_images_already_included_eV": 2.24}}, {"line": "C 1s", "atom": "C6", "which_is": "C in C3H9O3Si, bonded to 3 H and O", "atoms_like_it_with_itself": 1, "bond_lengths_ang": {"H": [1.09, 1.09, 1.09], "O": [1.43]}, "height_over_the_clean_face's_outermost_heavy_atom_ang": 1.8, "binding_energy_eV": {"r²SCAN": 292.51, "HSE06": 292.58, "PBEsol": 292.41}, "shifts": [{"from": "free SiMe3(NMe2)'s C bonded to 3 H and Si", "eV": {"r²SCAN": 2.84, "HSE06": 2.88, "PBEsol": 2.67}, "initial-state_part_in_r²SCAN_eV": 3.09, "final-state_part_in_r²SCAN_eV": -0.25}], "in_r²SCAN": {"bader_charge_without_and_with_the_hole_e": [0.42, -0.61], "species'_gain_of_bader_electrons_with_the_hole": 0.06, "correction_for_the_hole's_images_already_included_eV": 2.25}}, {"line": "O 1s", "atom": "O7", "which_is": "surface O bonded to Si, and to Si of the species", "atoms_like_it_with_itself": 1, "bond_lengths_ang": {"Si": [1.62], "species Si": [1.64]}, "height_over_the_clean_face's_outermost_heavy_atom_ang": -0.3, "binding_energy_eV": {"r²SCAN": 537.87, "HSE06": 537.83, "PBEsol": 537.84}, "shifts": [{"from": "the substrate's own line", "eV": {"r²SCAN": -0.1, "HSE06": -0.12, "PBEsol": -0.1}, "initial-state_part_in_r²SCAN_eV": 0.0, "final-state_part_in_r²SCAN_eV": -0.1}], "in_r²SCAN": {"bader_charge_without_and_with_the_hole_e": [-1.63, -0.92], "correction_for_the_hole's_images_already_included_eV": 2.08}}], "agreement_of_the_functionals": {"shifts_whose_sign_they_agree_on": 11, "shifts_whose_sign_they_disagree_on": 0, "their_mean_span": "0.13 eV, or 6% of the shifts' mean size"}, "clean_face's_top_atoms'_binding_energies_in_r²SCAN_eV": ["O bonded to H and Si, 0.3 Å deep: 538.52", "Si bonded to 4 O, 1.4 Å deep: 108.74", "O bonded to 2 Si, 1.3 Å deep: 538.13", "Si bonded to 4 O, 1.8 Å deep: 108.64", "O bonded to 2 Si, 1.9 Å deep: 538.04", "Si bonded to 4 O, 2.3 Å deep: 108.73", "O bonded to 2 Si, 2.9 Å deep: 537.98", "Si bonded to 4 O, 2.9 Å deep: 108.63"], "structure": {"about": "In Å, with z along the outward normal. The atoms with lines are numbered, and the rest of the species and the slab's nearest atoms follow.", "cell_ang": [[12.857, 0.0, 0.0], [-2.052, 12.692, 0.0], [0.0, 0.0, 22.0]], "atoms": ["Si1 0.00 0.00 0.00", "O2 1.57 2.99 -0.01", "C3 0.50 -1.77 0.14", "O4 1.36 0.79 0.67", "O5 1.00 2.16 1.00", "C6 2.80 3.54 0.48", "O7 -0.12 0.49 -1.56", "H 3.52 2.74 0.67", "H 3.16 4.16 -0.35", "H 2.62 4.14 1.36", "C -1.54 0.49 0.89", "H -1.46 0.31 1.96", "H -2.38 -0.09 0.50", "H -1.76 1.55 0.73", "H -0.24 -2.41 -0.34", "H 0.59 -2.06 1.19", "H 1.47 -1.95 -0.35", "Si -0.26 -0.08 -3.06", "H 0.16 3.77 -0.72", "H 2.73 0.90 -0.68", "O 3.53 -2.63 -1.54", "O 0.29 1.04 -4.08", "O 0.59 -1.45 -3.19", "O 3.54 0.90 -1.21", "O -1.79 -0.48 -3.41", "O -0.58 -3.79 -2.61", "O -0.55 4.21 -1.22", "H 4.34 -2.20 -1.24", "O 2.28 2.45 -3.01", "H -2.73 3.80 -1.29", "O 4.87 2.67 -2.59", "Si 0.47 -3.01 -3.57", "Si 1.10 2.44 -4.12", "O 1.13 5.81 -2.58", "Si 3.63 1.63 -2.64", "O 3.64 5.95 -3.29", "O 1.94 -3.64 -3.37", "Si 3.46 -3.21 -3.05"]}, "run_times": ["the ground state of a slab in VASP, in PBEsol and then r²SCAN and then HSE06, with its answer to a field (127 atoms): 1,462 s on 16 vCPUs (AMD EPYC).", "a core hole of a slab in VASP, in PBEsol and then r²SCAN and then HSE06, 7 runs (127 atoms): 577 to 2,089 s each on 16 vCPUs (AMD EPYC, Intel Xeon)."]}